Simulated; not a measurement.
{"formula": "MgZr5Ru4", "space_group": "P4/mmm", "property": "plasma frequency and Fermi velocity", "method": {"name": "r²SCAN", "program": "The DFT code and BoltzTraP2 26.3.1", "known_error": "In our tests on 28 metals, its plasma frequencies missed the measured ones by 13% in the median and were mostly too high, most of all in the magnets Fe and FeSn, at 1.7 and 2.6 times the measured."}, "notes": ["BoltzTraP2 interpolated the bands from 759 irreducible k-points. The sums over the Fermi surface are at 300 K, without spin–orbit coupling. The plasma frequency is Drude's, unscreened. All electrons are taken to have one mean free path λ, which isn't calculated. Correlations that make electrons heavier are left out.", "These are the figures of the magnetic order that is given, and can change much with that order."], "caution": "The crystal's structure or ground state is in some doubt; see the notes after the results.", "structure": {"cell": {"a": 3.272, "c": 16.968}, "sites": [["Mg", "1a", 0, 0, 0], ["Zr", "1d", 0.5, 0.5, 0.5], ["Zr", "2h", 0.5, 0.5, 0.1173], ["Zr", "2h", 0.5, 0.5, 0.3082], ["Ru", "2g", 0, 0, 0.2117], ["Ru", "2g", 0, 0, 0.4042]], "relaxed_in": "r²SCAN", "starting_structure": "a calculated one from the Alexandria database"}, "values": {"plasma_frequency_eV": 2.75, "rms_fermi_velocity_1e5_m_per_s": 4.42, "resistivity_times_mean_free_path_1e-16_ohm_m2": 32.7, "lowest_plasma_frequency_eV": 1.72, "highest_plasma_frequency_eV": 3.13, "resistivity_times_mean_free_path_along_best_axis_1e-16_ohm_m2": 25.8, "resistivity_times_mean_free_path_along_worst_axis_1e-16_ohm_m2": 70.6}, "ground_state": {"method": "r²SCAN", "program": "dft", "energy_above_hull_meV_per_atom": 38, "magnetic_order": "antiferromagnetic", "kind_of_order_is_decided_in_this_method": false}, "notes_on_the_results": {"notes": ["The plasma frequency is 3.13 eV in the ab plane and 1.72 along c, with a root mean square of 2.75. On their own k-mesh, these sums have 0.27 states per eV and atom at the Fermi level.", "The resistivity times λ is 25.8 × 10⁻¹⁶ Ω m² in the ab plane and 70.6 along c, with a harmonic mean of 32.7.", "The remaining notes are on the crystal's structure and ground state.", "The magnetic order is undecided, since the lowest states are too close to rank with confidence. Only some starts reach its moments, and DFT often gives such a metal moments that the real one lacks, so this one's may not be real."]}, "run_times": {"this_property": ["r²SCAN single point with band energies, 8 runs (10 atoms, 484 k-points, spin-polarised): from 27 s (bands at 128 k-points) to 67 s (bands at 320 k-points) on 16 vCPUs, summing to 5.6 min.", "BoltzTraP2, band interpolation and Boltzmann transport, 4 runs (10 atoms, 18 bands): from 7 s (56 irreducible k-points) to 10 s (759 irreducible k-points) on 4 vCPUs (AMD EPYC), summing to 32 s.", "Together these used 91 vCPU-minutes."]}}